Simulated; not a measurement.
{"formula": "YNb2Ir2", "space_group": "I4/mmm", "property": "orbital make-up of the electronic states", "method": {"name": "r²SCAN, with Löwdin's projections of the states", "program": "our DFT code", "known_error": "In our tests on 61 crystals, our DFT code and VASP agreed within 0.05 eV on a centre and 1 point on a share nine times in ten, but another choice of orbitals often changes a share by 10 to 60% of itself, and typically moves a centre by 0.1 eV, or by 0.3 for an early metal's d and 0.7 for a metal's p."}, "notes": ["Our DFT code projects the states on free atoms' orbitals, made orthogonal by Löwdin's method, and our own script averages over energy, so counts and shares are approximate.", "A shell's centre is the mean energy of the middle 80% of its filled states, over all its element's atoms, and its marks are the means around their 10% and 90% points. Its count includes its share of the bonds, so a formally empty shell has one too.", "Energies are from the Fermi level, and states are counted down to −12 eV, or −17 for Y 4d and Nb 4d. A shell may have gaps between its marks, so its centre is a mean and needn't be a level. Weight in a distant band can pull a mark far out, and the centre too.", "Densities of states are of both spins, and are converged to about 5%, except beside narrow peaks and in dips. Those at the Fermi level are averaged over about 0.1 eV, so beside a steep edge they take in its tail.", "The rest of the states lies in shells that aren't named, such as most elements' outer s, or in no orbital, as between the atoms. Most metals' empty p shells aren't projected on, so their neighbours' counts and shares take in part of that weight.", "The d shell of Y is wide enough to take in part of the neighbours' states, so its weight in the filled states and at the Fermi level can be too high.", "These states are calculated without spin–orbit coupling, which would split Ir 5d."], "structure": {"cell": {"a": 4.425, "c": 10.454}, "sites": [["Y", "2a", 0, 0, 0], ["Nb", "4d", 0, 0.5, 0.25], ["Ir", "4e", 0, 0, 0.3754]], "relaxed_in": "r²SCAN", "starting_structure": "a calculated one from the Alexandria database"}, "values": {"filled_shells": {"Y 4d": {"electrons_per_atom": 1.9, "centre_eV": -2.31, "lower_mark_eV": -5.0, "upper_mark_eV": -0.3}, "Nb 4d": {"electrons_per_atom": 4.2, "centre_eV": -2.97, "lower_mark_eV": -5.0, "upper_mark_eV": -0.7}, "Ir 5d": {"electrons_per_atom": 7.8, "centre_eV": -3.82, "lower_mark_eV": -4.9, "upper_mark_eV": -2.1}}, "states_at_the_fermi_level_per_eV_per_atom": 0.64, "mean_states_per_eV_per_atom_in_ranges_from_the_fermi_level": {"−1.5 to 0 eV": 0.64, "−0.3 to 0 eV": 0.63, "0 to 0.3 eV": 0.55, "0 to 1.5 eV": 1.06}, "shares_at_the_fermi_level_percent": {"Nb 4d": 41, "Y 4d": 22, "Ir 5d": 12, "the rest": 24}, "states_at_the_fermi_level_per_eV_per_atom_of_its_element": {"Y 4d": 0.72, "Nb 4d": 0.66, "Ir 5d": 0.2}}, "ground_state": {"method": "r²SCAN", "program": "our DFT code", "energy_above_hull_meV_per_atom": 69, "magnetic_order": "none"}, "notes_on_the_results": {"notes": ["Within 1.5 eV of the Fermi level the density of states, per eV and atom and averaged over about 0.1 eV, is highest (1.91) at +1.25 eV. It stays above half of that from +0.63 to +1.48 eV. Within 1.5 eV of the Fermi level it is lowest (0.36) at −0.55 eV."]}, "run_times": {"this_property": ["Our DFT code, r²SCAN single point with density of states (5 atoms, 9×9×9 k-mesh, 16×16×16 k-mesh for the density of states): 25 s on 4 vCPUs (AMD EPYC)."]}}